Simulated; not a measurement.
{"formula": "Li5SiP3", "space_group": "Cc", "property": "refractive index and optical absorption", "method": {"name": "r²SCAN by independent particles, moved to HSE06's gap, without excitons, local fields, phonons or spin–orbit coupling", "program": "dft", "known_error": "In our tests on 54 crystals with direct gaps over 1.2 eV, it missed the refractive index measured below the gap by 3% on average, while Abbe numbers were about a quarter too high, and absorption near the edge was often only half the measured."}, "notes": ["The onsets share the error of HSE06's gap. In our tests on 150 semiconductors to which it gave 1 to 4 eV, HSE06 missed the measured gap by 0.3 eV on average, and was up to about 1 eV too narrow in ionic ones.", "Coordinates of k are in the reciprocal axes of the conventional cell.", "The remaining notes are on the crystal's structure and ground state.", "The gap in r²SCAN is typically 20 to 30% too narrow, by our tests."], "caution": "Some of these results are doubtful; see the notes after them.", "values": {"refractive_index_at_long_wavelengths": 2.58, "electronic_permittivity": 6.66, "refractive_index_at_589_nm": 2.96, "refractive_index_at_589_nm_by_polarisation": {"along c": 2.7, "along b": 3.01, "perpendicular to the bc plane": 3.14}, "birefringence_at_long_wavelengths": 0.285, "birefringence_at_589_nm": 0.436, "abbe_number": null, "onset_of_direct_absorption_at_1_per_μm_eV": 2.14, "onset_above_band_gap_eV": 0.13, "onset_of_direct_absorption_at_10_per_μm_eV": 2.57, "direct_absorption_at_589_nm_per_μm": 0.85, "efficiency_of_an_ideal_solar_cell_0.5_μm_thick_by_direct_absorption_percent": 18.2}, "structure": {"cell": {"a": 12.791, "b": 5.922, "c": 8.636, "beta": 109.54}, "sites": [["Li", "4a", 0, 0.2115, 0], ["Li", "4a", 0.154, 0.2377, 0.355], ["Li", "4a", 0.1757, 0.2658, 0.8642], ["Li", "4a", 0.3238, 0.2359, 0.194], ["Li", "4a", 0.3392, 0.2605, 0.6928], ["Si", "4a", 0.4989, 0.1714, 0.0795], ["P", "4a", 0.156, 0.4893, 0.6019], ["P", "4a", 0.3424, 0.0095, 0.9482], ["P", "4a", 0.4985, 0.4593, 0.2326]], "relaxed_in": "r²SCAN", "starting_structure": "a calculated one from the Materials Project"}, "ground_state": {"method": "r²SCAN", "program": "dft", "energy_above_hull_meV_per_atom": 33, "magnetic_order": "none"}, "notes_on_the_results": {"notes": ["Every transition is moved up by 0.44 eV, which makes the least direct gap 2.03 eV, as in HSE06. That is also its band gap, to within 0.02 eV.", "The transition across r²SCAN's least direct gap, at a point near k = (0.93, 0.38, 0.01), is weak: its Kane energy 2|p|²/m is 0.11 eV, as a mean over polarisations. The first transition at that point whose mean Kane energy is 1 eV or more lies 2.04 eV higher.", "Some polarisation reaches 1 per μm at 2.04 eV, and at 2.35 eV all of them do, a spread of 0.31 eV. The first polarisation lies nearly perpendicular to the bc plane and the last at 7° from c, 76° apart.", "Up to 9 eV, the mean ε₂, smoothed by 0.1 eV, has peaks of 6.2 at 3.4 eV and 11 at 6.0 eV.", "Light of 589 nm lies above the direct gap, so the index there is the real part of a complex one, which we haven't tested and which can change fast with the wavelength. The mean index rises by 0.5589 from 656 to 486 nm, for an Abbe number of 3.5, which doesn't count, since the crystal absorbs at or near those wavelengths.", "Sunlight (AM1.5G) offers 14.3 mA/cm² above the band gap of 2.01 eV, of which a film 500 nm thick on a mirror, with no reflection at its front, absorbs 11.6. With only the radiative loss of a perfect absorber with that gap, a film's efficiency would be 18.2%.", "The remaining notes are on the crystal's structure and ground state.", "The crystal lies 33 meV per atom above another structure of this formula, one from OQMD in space group P2_1/c."]}, "run_times": {"this_property": ["HSE06 single point with band energies (18 atoms, 30 k-points, bands at 7 k-points): 19 s on 16 vCPUs (AMD EPYC).", "r²SCAN single point with independent-particle optics (18 atoms, 72 k-points, 36-point k-mesh for the optics, 97 bands, k·p interpolation between the k-points): 97 s on 4 vCPUs (Intel Xeon).", "r²SCAN single point with independent-particle optics (18 atoms, 72 k-points, 1 k-point for the optics, 28 empty bands): 31 s on 4 vCPUs (Intel Xeon).", "Together these used 14 vCPU-minutes."]}}